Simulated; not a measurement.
{"formula": "Pd3Au2Sn8", "space_group": "Cmmm", "property": "plasma frequency and Fermi velocity", "method": {"name": "r²SCAN", "program": "The DFT code and BoltzTraP2 26.3.1", "known_error": "In our tests on 28 metals, its plasma frequencies missed the measured ones by 13% in the median and were mostly too high, most of all in the magnets Fe and FeSn, at 1.7 and 2.6 times the measured."}, "notes": ["BoltzTraP2 interpolated the bands from 3948 irreducible k-points. The sums over the Fermi surface are at 300 K, without spin–orbit coupling. The plasma frequency is Drude's, unscreened. All electrons are taken to have one mean free path λ, which isn't calculated. Correlations that make electrons heavier are left out.", "The remaining notes are on the crystal's structure and ground state.", "r²SCAN puts grey tin, the reference for Sn, about 0.1 eV per atom too far below white tin, the metal (against the real difference in Mehl et al., arXiv:2010.07168). So a metal's formation energy can be about 0.1 eV too high for each Sn atom, as our fit to measured intermetallics also finds, with a wide scatter. That changes its energy above the hull only where elemental Sn is a competing phase."], "structure": {"cell": {"a": 9.39, "b": 13.767, "c": 4.593}, "sites": [["Pd", "2a", 0, 0, 0], ["Pd", "4h", 0.2489, 0, 0.5], ["Au", "4i", 0, 0.2562, 0], ["Sn", "4j", 0, 0.1249, 0.5], ["Sn", "4j", 0, 0.3849, 0.5], ["Sn", "8p", 0.249, 0.123, 0]], "relaxed_in": "r²SCAN", "starting_structure": "a calculated one from the Alexandria database"}, "values": {"plasma_frequency_eV": 5.51, "rms_fermi_velocity_1e5_m_per_s": 7.68, "resistivity_times_mean_free_path_1e-16_ohm_m2": 13.3, "lowest_plasma_frequency_eV": 5.41, "highest_plasma_frequency_eV": 5.67, "resistivity_times_mean_free_path_along_best_axis_1e-16_ohm_m2": 13.0, "resistivity_times_mean_free_path_along_worst_axis_1e-16_ohm_m2": 13.6}, "ground_state": {"method": "r²SCAN", "program": "dft", "energy_above_hull_meV_per_atom": 132, "magnetic_order": "none"}, "notes_on_the_results": {"notes": ["The plasma frequency is 5.67 eV along b, 5.45 along c and 5.41 along a, with a root mean square of 5.51. On their own k-mesh, these sums have 0.45 states per eV and atom at the Fermi level.", "The resistivity times λ is 13.0 × 10⁻¹⁶ Ω m² along b, 13.4 along c and 13.6 along a, with a harmonic mean of 13.3.", "The remaining notes are on the crystal's structure and ground state.", "The crystal's relaxation began in space group P2/m with 13 atoms in the primitive cell, and ended within 0.03 Å of the higher symmetry of space group Cmmm."]}, "run_times": {"this_property": ["r²SCAN single point with band energies, 13 runs (13 atoms, 144 k-points): from 14 s (bands at 78 k-points) to 1.7 min (bands at 987 k-points) on 16 vCPUs (Intel Xeon), summing to 13 min.", "BoltzTraP2, band interpolation and Boltzmann transport, 4 runs (13 atoms, 8 bands): from 7 s (78 irreducible k-points) to 13 s (1,456 irreducible k-points) on 4 vCPUs (Intel Xeon), summing to 35 s.", "BoltzTraP2, band interpolation and Boltzmann transport (13 atoms, 8 bands, 3,948 irreducible k-points): 34 s on 32 vCPUs (Intel Xeon).", "Together these used 3.8 vCPU-hours."]}}